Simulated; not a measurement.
{"formula": "FeCo2InN", "space_group": "P4/mmm", "property": "magnetic moments under pressure", "method": {"name": "r²SCAN, from cells of slightly less and more volume with the shape and atoms relaxed, at 0 K", "program": "dft", "known_error": "In our tests of r²SCAN on three strongly magnetic metals, the net moment's fall with pressure was within 12% of the measured one in two of them, but three times too small in YFe₂, and in 29 crystals whose d ln m/d ln V was 1 or more, another meta-GGA found no magnetic order in half, and typically differed by a factor of two in the rest."}, "notes": ["The remaining notes are on the crystal's structure and ground state.", "A non-collinear magnetic order, of which none was calculated, may be lower.", "r²SCAN can give a metal moments that are too large, or that the real one lacks, and can choose the wrong order.", "r²SCAN puts the magnetic metals Cr, Fe and Co too low in energy beside many of their compounds, so this crystal's energy above the hull may be too high."], "values": {"log_moment_slope_with_log_volume": 0.74, "hydrostatic_bulk_modulus_GPa": 199}, "structure": {"cell": {"a": 3.87, "c": 3.811}, "sites": [["Fe", "1a", 0, 0, 0], ["Co", "2e", 0, 0.5, 0.5], ["In", "1c", 0.5, 0.5, 0], ["N", "1b", 0, 0, 0.5]], "relaxed_in": "r²SCAN", "starting_structure": "a calculated one from the Alexandria database"}, "ground_state": {"method": "r²SCAN", "program": "dft", "energy_above_hull_meV_per_atom": 139, "magnetic_order": "ferromagnetic"}, "notes_on_the_results": {"notes": ["With 2% less and more volume (steps of 0.02 in ln V), and the shape and atoms relaxed, in the same magnetic order, the pressure changes by +4.18 and −3.79 GPa, which is a bulk modulus of 199 GPa. Each 1% of volume changes a by 0.36% and c by 0.29%.", "The integral of the spin density's size, which is 1.01 μB per atom, changes by −1.48% when squeezed and by +1.50% when stretched, so d ln m/d ln V is 0.74. The net moment changes by −0.054 and +0.053 μB per formula unit."]}, "run_times": {"this_property": ["r²SCAN relaxation in a fixed cell, 5 runs (5 atoms, 1,458 k-points, spin-polarised, 1 step): 9 to 13 s each on 16 vCPUs (Intel Xeon), summing to 53 s."]}}